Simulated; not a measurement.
{"formula": "Mg5IrAg", "space_group": "P4/mmm", "property": "Mössbauer parameters", "of": {"nucleus": "193Ir"}, "method": {"name": "r²SCAN", "program": "dft", "known_error": "These runs use's own PAW data, which differ from the ground state's."}, "notes": ["Spin–orbit coupling is left out, which can move the gradients at and beside Ir. In our tests it moved some heavy elements' by next to nothing, and Bi's in Bi₂Se₃ by over half."], "caution": "Some of these results are doubtful; see the notes after them.", "structure": {"cell": {"a": 4.601, "c": 6.467}, "sites": [["Mg", "1a", 0, 0, 0], ["Mg", "4i", 0, 0.5, 0.2851], ["Ir", "1b", 0, 0, 0.5], ["Ag", "1c", 0.5, 0.5, 0]], "relaxed_in": "r²SCAN", "starting_structure": "a calculated one from the Alexandria database"}, "values": {"sites": {"Ir": {"isomer_shift_mm_per_s": 1.08, "quadrupole_splitting_mm_per_s": -0.03}}}, "ground_state": {"method": "r²SCAN", "program": "dft", "energy_above_hull_meV_per_atom": 63, "magnetic_order": "none"}, "notes_on_the_results": {"notes": ["The parameters are for atoms at rest. Velocities are for the γ ray of 73 keV. The splitting has the sign of eQVzz, for the ground level's tabulated quadrupole moment Q of +751 mb (Stone, IAEA, INDC(NDS)-0833, 2021).", "At Ir, a coarser mesh of k-points changes the quadrupole splitting by 0.01 mm/s.", "So its gradient, in 10²¹ V/m², isn't given as a value: Vzz = −0.164 along c and η = 0.", "By Löwdin's projections in the DFT code, Ir's d orbitals hold 8.89 electrons, and dxy + dx²−y² − (dxz + dyz)/2 − dz² is +0.12, with z along the axis of Vzz. These counts move charge from anions to cations, so they compare only between sites with like neighbours, and to about 0.03 electron. A positive imbalance makes Vzz more positive, but uneven p orbitals, which aren't counted, often outweigh it.", "The isomer shift is against Ir metal, from the density at the nucleus by a straight line that is fitted to the measured shifts of 7 sites. So few sites make the known error itself unsure, and five of them are complex ions, which we calculated in salts of our own choice."]}, "run_times": {"this_property": ["r²SCAN single point with electric field gradients (7 atoms, 2,916 k-points): 89 s on 4 vCPUs (Intel Xeon).", "r²SCAN single point with electric field gradients on a coarser k-mesh as a check (7 atoms, 1,372 k-points): 48 s on 4 vCPUs (Intel Xeon).", "r²SCAN single point (7 atoms, 640 k-points): 17 s on 4 vCPUs (AMD EPYC).", "Together these used 10 vCPU-minutes."]}}